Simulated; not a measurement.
{"formula": "MgZnS2", "space_group": "Cm", "property": "band gap under pressure", "method": {"name": "r²SCAN, from cells of slightly less and more volume with the shape and atoms relaxed, at 0 K", "program": "dft", "known_error": "In our tests of r²SCAN on nine mostly stiff crystals without moments, the gap's dE/d ln V was on average 1.0 eV from the measured one and its dE/dP 7 meV per GPa, though a soft crystal's error per GPa can be many times that."}, "notes": ["The remaining notes are on the crystal's structure and ground state.", "The gap in r²SCAN is typically 20 to 30% too narrow, by our tests."], "structure": {"cell": {"a": 14.416, "b": 3.909, "c": 6.788, "beta": 117.96}, "sites": [["Mg", "2a", 0, 0, 0], ["Mg", "2a", 0.2449, 0, 0.9081], ["Zn", "2a", 0.494, 0, 0.4919], ["Zn", "2a", 0.7488, 0, 0.4172], ["S", "2a", 0.0535, 0, 0.7088], ["S", "2a", 0.3083, 0, 0.3136], ["S", "2a", 0.5636, 0, 0.2397], ["S", "2a", 0.8093, 0, 0.8012]], "relaxed_in": "r²SCAN", "starting_structure": "a calculated one from the Alexandria database"}, "values": {"gap_slope_with_pressure_meV_per_GPa": 65.1, "gap_slope_with_log_volume_eV": -4.43, "least_direct_gap_slope_with_log_volume_eV": -4.43, "hydrostatic_bulk_modulus_GPa": 68.0}, "ground_state": {"method": "r²SCAN", "program": "dft", "energy_above_hull_meV_per_atom": 28, "band_gap_eV": 3.25, "magnetic_order": "none"}, "notes_on_the_results": {"notes": ["With 2% less and more volume (steps of 0.02 in ln V), and the shape and atoms relaxed, the pressure changes by +1.42 and −1.30 GPa, which is a bulk modulus of 68.0 GPa. Each 1% of volume changes a by 0.33%, b by 0.34% and c by 0.33%, and the angles too.", "The r²SCAN gap changes by +89 meV when squeezed and by −88 meV when stretched, so dE/d ln V is −4.43 eV and dE/dP is 65.1 meV per GPa.", "The gap stays direct, so the least direct gap has nearly the same slope."]}, "run_times": {"this_property": ["r²SCAN relaxation in a fixed cell, 9 runs (8 atoms, 240 k-points): from 11 s (2 steps) to 24 s (4 steps) on 16 vCPUs (AMD EPYC), summing to 2.2 min.", "r²SCAN single point with band energies, 3 runs (8 atoms, bands at 63 k-points): from 12 s (60 k-points) to 13 s (48 k-points) on 4 vCPUs (AMD EPYC), summing to 38 s.", "Together these used 39 vCPU-minutes."]}}